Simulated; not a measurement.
{"formula": "BaAsF5", "space_group": "Pbcm", "property": "spin–orbit splittings at the band edges", "method": {"name": "r²SCAN with spin–orbit coupling", "program": "dft", "known_error": "In our tests on 11 semiconductors with no atom heavier than tellurium, r²SCAN's split-off energies were typically 5% under the measured ones (in Carrier and Wei, arXiv:cond-mat/0403409), while its gaps are usually too narrow, and its spin splittings have had only one test against measurement (Sakano et al., arXiv:1205.3005)."}, "notes": ["The bands, and so the gap, were made self-consistent with spin–orbit coupling, with no atom moved.", "The crystal has an inversion, which with time reversal keeps every level twofold, so no band's spins are split.", "Coordinates of k are in the reciprocal axes of the conventional cell.", "The remaining notes are on the crystal's structure and ground state.", "The gap of a halide in r²SCAN is typically 25 to 35% too narrow, by our tests."], "values": {"r²SCAN_gap_without_the_coupling_eV": 5.77, "r²SCAN_gap_with_the_coupling_eV": 5.76, "valence_top_at": "zone-boundary point k = (0.5, 0, 0)", "conduction_bottom_at": "Γ", "valence_spin_splitting_meV": 0, "valence_spin_splitting_coefficient_α_eV_Å": 0, "conduction_spin_splitting_meV": 0, "conduction_spin_splitting_coefficient_α_eV_Å": 0}, "structure": {"cell": {"a": 4.672, "b": 9.219, "c": 11.017}, "sites": [["Ba", "4c", -0.016, 0.25, 0], ["As", "4d", 0.3785, 0.5636, 0.25], ["F", "4d", 0.1123, 0.7053, 0.25], ["F", "8e", 0.1223, 0.011, 0.6214], ["F", "8e", 0.4678, 0.1877, 0.12]], "relaxed_in": "r²SCAN", "starting_structure": "a guess, made by putting other elements into another crystal's structure, and relaxing or resizing it with learned potentials"}, "ground_state": {"method": "r²SCAN", "program": "dft", "energy_above_hull_meV_per_atom": 0, "magnetic_order": "none"}, "notes_on_the_results": {"notes": ["Without the coupling, neither edge is a threefold level that lies clear of the other bands, so no split-off energy is given."]}, "run_times": {"this_property": ["r²SCAN+SOC single point with band energies (28 atoms, 24 k-points, with a search for the band edges over many further k-points): 67 s on 16 vCPUs (AMD EPYC)."]}}